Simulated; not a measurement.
{"formula": "Pd(NO3)2", "space_group": "P2_1/c", "property": "point defect", "of": {"defect": "S on O's site", "site": ["O", "4e", 0.031, 0.1935, 0.2099]}, "method": {"name": "r²SCAN+rVV10 supercell at one k-point, searched from several starting structures in PBEsol, corrected for its size, and set against HSE06's band edges", "program": "VASP 6.6.1, with our DFT code for the band edges and the permittivity, and pydefect 0.10.1 for the correction", "known_error": "This sort of defect wasn't checked systematically, but donors' levels deeper than 0.1 eV were 0.4 eV from measured ones on average, and anion vacancies' 0.6 eV; formation energies were 0.5 eV off for Schottky and Frenkel pairs, nearly all in halides, and a like calculation of neutral oxygen vacancies was 0.8 eV off."}, "notes": ["Charges from +2 to −2 were calculated, in a supercell of 72 atoms whose images lie 10.1 Å apart. There, at one mean-value k-point, away from Γ, VASP relaxed 16 defect structures with PBEsol, and then, with r²SCAN+rVV10, the best at each charge that the defect held. A relaxation stops, often at its first step in the second functional, once it is predicted to gain under 4 meV more in the first or 8 meV in the second, and that gain is counted. One that runs out of steps may have up to 50 meV left. The size correction (after Kumagai and Oba) uses a static permittivity of 3.7 to 6.5 by axis. Of three sites it is on the one that is lowest at a charge of 0, by 0.23 and 0.94 eV in PBEsol. Its other charges were started only there, and on another site its levels may differ.", "An electron that might trap itself beside it wasn't sought. Only the nearest neighbours are listed, so longer bonds may be left out.", "The remaining notes are on the crystal's structure and ground state.", "In our tests on compounds of Rh, Ir, Pd, Pt or Au with oxygen or a halogen, the gap in r²SCAN+rVV10 was typically 30 to 50% narrower than HSE06's, which may itself be too wide."], "caution": "Some of these results are doubtful; see the notes after them.", "structure": {"cell": {"a": 4.61, "b": 5.93, "c": 8.138, "beta": 108.53}, "sites": [["Pd", "2a", 0, 0, 0], ["N", "4e", 0.2939, 0.1848, 0.328], ["O", "4e", 0.031, 0.1935, 0.2099], ["O", "4e", 0.3315, 0.1919, 0.9614], ["O", "4e", 0.5015, 0.0684, 0.3171]], "relaxed_in": "r²SCAN+rVV10", "starting_structure": "a calculated one from the Materials Project"}, "values": {"stable_charges": null, "transition_levels": null, "formation_energy_with_fermi_level_at_valence_band_top_eV": null, "formation_energy_with_fermi_level_in_mid_gap_eV": null}, "ground_state": {"method": "r²SCAN+rVV10", "program": "our DFT code", "energy_above_hull_meV_per_atom": 0, "magnetic_order": "none"}, "notes_on_the_results": {"notes": ["The band edges are HSE06's, by our DFT code, 3.5 eV apart. Aligned by the mean electrostatic potential, HSE06's valence-band top lies 0.97 eV below r²SCAN+rVV10's, and its conduction-band bottom 0.77 eV above r²SCAN+rVV10's, whose gap is 1.79 eV with the supercell's settings. Unless it is said below, a deep level stays put while those edges move, so its depth changes by that edge's shift.", "The defect's levels aren't settled, since at a charge of −1 and −2 a run didn't finish or didn't settle.", "The study goes on without counting those runs of the defect, so none of the numbers below is settled. That leaves no calculated state at a charge of −1 and −2, though one there may be stable. It may lie far lower, so any formation energy below may be far too high, and any charge beyond those that were calculated is a guess. As the Fermi level rises through the gap, the defect's charge goes from +1 to 0. (+1/0) lies 0.23 eV above the valence-band top and 3.31 eV below the conduction-band bottom: its hole traps itself on a single Pd (one with 3 O and 1 S neighbours). That comes from the closed shell's own orbital, counted from the band edge, which avoids the self-interaction that spreads such a carrier. This level moves with that edge, so HSE06's shift is no part of its depth. This study doesn't try the perfect crystal, which may trap a hole as deeply by itself.", "At a charge of 0, it has 1 N at 1.68 Å and 1 Pd at 2.20 Å, where O had 1 N at 1.29 Å and 1 Pd at 2.02 Å, and lies 0.3 Å off the site. At a charge of +1 the defect has the trapped hole. 67% of its orbital is on one Pd, with 7% on one O and 6% on another Pd, up to 5.0 Å away. The first Pd's 3 bonds to O, of 2.03 to 2.08 Å, change by between −0.01 and +0.04 Å, and its bond to S, of 2.20 Å, lengthens by 0.03 Å. Farther out, two O at 2.88 to 3.16 Å move most, by 0.39 to 0.46 Å inwards.", "Formation energy, not settled: 6.18 eV with the Fermi level in mid-gap (5.95 eV at the valence-band top and 6.18 eV at the conduction-band bottom), with chemical potentials, counted from the elements at 0 K, of −5.07 eV for S and 0.00 eV for O, in equilibrium with solid PdO₂ (structure by analogy) and solid PdSO₄ from OQMD. By these energies the crystal can't form from N₂ and O₂ at 1000 K and 1 bar (−1.03 eV for N and −1.10 eV for O), so the growth that needs the least of those gases is taken, whether or not it is the best.", "At a charge of +1 the defect can capture an electron from the conduction-band bottom, which frees 3.31 eV. Its luminescence isn't settled, since its levels aren't, so these numbers are only for information. The atoms then move, by 3.6 amu^½ Å in mass-weighted distance, and give 0.54 eV to phonons, so the emission peaks at 2.77 eV. Of that relaxation, 0.12 eV is the correction for the cell's size, mostly for the ions' polarisation beyond it. The motion and its forces are only those within the cell. By the forces that set off that motion, the phonons' mean energy is 56 meV, and so the Huang–Rhys factor is 9.7. That makes the band 0.41 eV wide at half its height in the cold, and 0.46 eV at 300 K. The two states' parabolas cross 3.5 eV up, which is the classical barrier to capture without light. Any error in HSE06's gap passes into these energies.", "At a charge of −2 at least one starting structure didn't settle, or rearranged the whole cell, and is left out."]}, "run_times": {"this_property": ["Our DFT code, r²SCAN single point (18 atoms, 54 k-points): 7 s on 4 vCPUs (AMD EPYC).", "Our DFT code, r²SCAN single point (18 atoms, 200 k-points): 8 s on 16 vCPUs (AMD EPYC).", "Our DFT code, r²SCAN single point with band energies (18 atoms, 54 k-points, bands at 101 k-points): 7 s on 16 vCPUs (AMD EPYC).", "Our DFT code, r²SCAN single point with band energies, 2 runs (18 atoms): 6 s (54 k-points, bands at 11 k-points) and 11 s (96 k-points, bands at 4 k-points) on 4 vCPUs (AMD EPYC).", "Our DFT code, HSE06 single point with band energies (18 atoms, 54 k-points, bands at 1 k-point): 55 s on 16 vCPUs (AMD EPYC).", "Our DFT code, r²SCAN DFPT Γ-point phonons, permittivity and Born charges with their ground state (18 atoms, 72 k-points, further k-points of its own for the field's response): 49 s on 16 vCPUs (AMD EPYC).", "pydefect, finite-size charge corrections, 11 runs: 2 to 5 s each on 4 vCPUs (AMD EPYC), summing to 32 s.", "Its runs, timed or not, include those on the perfect crystal, and any on an element, but not those behind its hull of competing phases."]}}